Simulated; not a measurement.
{"formula": "C10H10O2S2", "space_group": "C2/c", "property": "effective masses", "method": {"name": "r²SCAN+rVV10 without spin–orbit coupling or phonons, as the bare bands' conductivity masses, averaged over each edge's carriers at 300 K", "program": "The DFT code and BoltzTraP2 26.3.1"}, "notes": ["A carrier's mass is the harmonic mean over directions.", "The distance to the next band is the least at one k-point, among the states within 0.1 eV of the edge.", "Coordinates of k are in the reciprocal axes of the conventional cell.", "The remaining notes are on the crystal's structure and ground state.", "In a crystal of molecules, the gap in r²SCAN+rVV10 was typically 35 to 45% narrower than by G₀W₀ in our tests."], "caution": "Some of these results are doubtful; see the notes after them.", "values": {"electron_mass_mₑ": 2.6, "electron_masses_by_direction_mₑ": {"along b": 1.7, "at 16° from the normal to the ab plane": 3.1, "at 16° from a": 4.2}, "electron_density_of_states_mass_mₑ": 2.6, "effective_density_of_conduction_states_at_300_K_per_cm3": 1e+20, "conduction_bottom_at": "zone-boundary point k = (1, 0, 0)", "distance_to_the_next_conduction_band_eV": 0.04, "hole_mass_mₑ": 11, "hole_masses_by_direction_mₑ": {"at 15° from a": 6.0, "along b": 16, "at 15° from the normal to the ab plane": 25}, "hole_density_of_states_mass_mₑ": 11, "effective_density_of_valence_states_at_300_K_per_cm3": 9.3e+20, "valence_top_at": "near k = (0.22, 0, 0.4)", "distance_to_the_next_valence_band_eV": 0.0}, "structure": {"cell": {"a": 22.068, "b": 5.265, "c": 9.002, "beta": 111.85}, "sites": [["C", "8f", 0.0325, -0.0043, 0.2417], ["C", "8f", 0.0922, 0.2376, 0.1235], ["C", "8f", 0.0992, 0.4428, 0.0283], ["C", "8f", 0.1465, 0.0845, 0.1815], ["C", "8f", 0.1587, 0.4412, 0.0147], ["H", "8f", 0.0384, 0.1813, 0.6843], ["H", "8f", 0.0608, 0.421, 0.4717], ["H", "8f", 0.0722, 0.0098, 0.359], ["H", "8f", 0.1543, 0.0852, 0.7531], ["H", "8f", 0.1774, 0.4263, 0.4505], ["O", "8f", 0.0351, 0.2081, 0.1455], ["S", "8f", 0.2061, 0.1931, 0.1178]], "relaxed_in": "r²SCAN+rVV10", "starting_structure": "a measured one from the Crystallography Open Database"}, "ground_state": {"method": "r²SCAN+rVV10", "program": "dft", "energy_above_hull_meV_per_atom": 240, "magnetic_order": "none"}, "notes_on_the_results": {"notes": ["A check of the slopes at some points suggests that the interpolation makes the holes about 13% too heavy."], "on_the_method": {"known_error": "We have no test on crystals of molecules or on bands as narrow as its holes', whose masses depend strongly on the functional, and whose real carriers often hop as small polarons."}}, "run_times": {"this_property": ["r²SCAN+rVV10 single point with band energies, 6 runs (48 atoms, 24 k-points): from 6 s (bands at 1 k-point) to 30 s (bands at 320 k-points) on 16 vCPUs, summing to 1.9 min.", "BoltzTraP2, band interpolation and Boltzmann transport (48 atoms, 8 bands, 224 irreducible k-points): 4 s on 4 vCPUs (AMD EPYC).", "Together these used 30 vCPU-minutes."]}}